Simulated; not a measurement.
{"formula": "ZnSb", "space_group": "Pbca", "property": "the gap in a hybrid whose share of exact exchange follows the crystal's screening", "method": {"name": "a dielectric-dependent hybrid, starting from the crystal as relaxed in r²SCAN", "program": "dft", "run_in": "DD-r²SCANH", "by_quantity": ["band gap: DD-r²SCANH; without spin–orbit coupling, which may invert its bands"], "in_general": "DD-r²SCANH is r²SCAN with a share 1/ε∞ of exact exchange at every range. Elements beyond Ni bring spin–orbit coupling, except beside some lanthanides. Zero-point motion, narrowing wide gaps by up to 1 eV, is omitted. Allowing for both, over 39 solids (Riemelmoser et al., 2026, Nat. Commun. 17, 8323) its mean error was 0.1 eV for gaps under 4.5 eV and 0.4 above. HSE06 rivals it only below 2 eV. The DFT code gives the permittivity and the levels, and our own scripts find the band edges among them.", "caveats": ["This hybrid has no fitted number, but its authors chose r²SCAN as its base by agreement with measured band gaps, and this crystal may have been among those compared."]}, "notes": ["The DFT code calculated the crystal as relaxed in r²SCAN, with no atom moved, in the dielectric-dependent hybrid DD-r²SCANH, which here is r²SCAN with 4.6% exact exchange at every range."], "caution": "Some of these results are doubtful; see the notes after them.", "structure": {"cell": {"a": 6.22, "b": 7.729, "c": 8.138}, "sites": [["Zn", "8c", 0.0366, 0.1041, 0.1269], ["Sb", "8c", 0.1416, 0.5832, 0.8914]], "relaxed_in": "r²SCAN", "starting_structure": "a measured one from the Crystallography Open Database"}, "values": {"band_gap_by_DD-r²SCANH_in_eV": null, "excess_of_the_least_direct_gap_over_the_band_gap_by_DD-r²SCANH_in_eV": null, "electronic_permittivity_by_r²SCAN": 21.73}, "notes_on_the_results": {"notes": ["That share is the inverse of the electronic permittivity, which by perturbation theory in r²SCAN is 21.7, the mean of the principal values 20.0, 20.8 and 24.4.", "Band gap in DD-r²SCANH, without spin–orbit coupling: 0.53 eV, indirect, from a point near k = (0.43, 0, 0) to a point near k = (0.27, 0.24, 0.12). At their nearest, the two edges' k-points lie 0.27 Å⁻¹ apart. The least direct gap is 0.83 eV, at a point near k = (0.47, 0, 0). Here k is in the reciprocal axes of the conventional cell.", "The gap with the coupling isn't given. With the coupling, r²SCAN's gap is 0.34 eV, but it may be one between inverted bands, which this hybrid would misjudge. In an ordinary gap the coupling makes about the same change in r²SCAN and in the hybrid, and that couldn't be shown here."], "on_the_method": {"caveats": ["The gap with the coupling isn't given. With the coupling, r²SCAN's gap is 0.34 eV, but it may be one between inverted bands, which this hybrid would misjudge."]}}, "run_times": {"this_calculation": ["r²SCAN DFPT permittivity and Born charges with their ground state (16 atoms, 96 k-points, 1,200-point k-mesh for the field's response in a reduced basis): 16 min on 16 vCPUs (Intel Xeon).", "r²SCAN-based global hybrid single point (16 atoms, 54 k-points): 3.3 min on 16 vCPUs (Intel Xeon).", "r²SCAN-based global hybrid single point with band energies (16 atoms, 54 k-points, bands at 10 k-points): 8.4 min on 16 vCPUs (Intel Xeon).", "r²SCAN+SOC single point with band energies (16 atoms, 36 k-points, with a search for the band edges over many further k-points): 20 min on 16 vCPUs (AMD EPYC).", "Together these used 13 vCPU-hours."]}}